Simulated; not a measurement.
{"formula": "AgCuS", "space_group": "Pnma", "property": "point defect", "of": {"defect": "interstitial S"}, "method": {"name": "HSE06 supercell at one k-point, with the atoms held where r²SCAN left them after a search in PBEsol, and corrected for its size", "program": "VASP 6.6.1, with our DFT code for the band gap and the permittivities, and pydefect 0.10.1 for the correction"}, "notes": ["Charges from 0 to −2 were calculated, in a supercell of 48 atoms whose images lie 10.3 Å apart. There, at one mean-value k-point, away from Γ, VASP relaxed nine defect structures with PBEsol, and then, with r²SCAN, the best at each charge that the defect held. A relaxation stops, often at its first step in the second functional, once it is predicted to gain under 4 meV more in the first or 8 meV in the second, and that gain is counted. One that runs out of steps may have up to 50 meV left. The size correction (after Kumagai and Oba) uses a static permittivity of 12 to 22 by axis.", "Only its likeliest places were calculated, so a lower one may have been missed. Only the nearest neighbours are listed, so longer bonds may be left out.", "The remaining notes are on the crystal's structure and ground state.", "A measured crystal that otherwise matches it is reported with a distortion to a lower symmetry, which the calculated one lacks.", "r²SCAN puts Cu's and Ag's filled d levels too high, so such a compound's gap is typically 0.6 to 1.1 eV too narrow, and can close."], "caution": "Some of these results are doubtful; see the notes after them.", "structure": {"cell": {"a": 8.156, "b": 3.98, "c": 6.577}, "sites": [["Ag", "4c", 0.0127, 0.25, 0.1787], ["Cu", "4c", 0.24, 0.25, 0.8015], ["S", "4c", 0.2268, 0.25, 0.4519]], "relaxed_in": "r²SCAN", "starting_structure": "a measured one from the Crystallography Open Database"}, "values": {"host_band_gap_eV": 1.22, "stable_charges": null, "transition_levels": [{"charges": "0/-2", "above_valence_band_eV": null, "below_conduction_band_eV": null}]}, "ground_state": {"method": "r²SCAN", "program": "our DFT code", "energy_above_hull_meV_per_atom": 17, "magnetic_order": "none"}, "notes_on_the_results": {"notes": ["VASP then ran HSE06 on three of the defect's structures and on the perfect cell, with the atoms held. Those are the states that were stable in r²SCAN or might become so, and the hybrid hasn't tested any other charge. The valence-band top is the perfect cell's highest level, moved by r²SCAN's step from its k-point to the true top, and the gap of 1.2 eV is HSE06's by our DFT code.", "The study in r²SCAN has these doubts. At a charge of −1 the search missed a lower structure, that of the next charge, so its energy and levels aren't settled. That charge may be the lowest in mid-gap, so the energy there isn't settled. The hybrid ran only on its structures, so a level beside a charge of −1 isn't settled here either.", "As the Fermi level rises through the gap, the defect's charge seems to go from 0 to −2. (0/−2) isn't settled, and came out 1.17 eV above the valence-band top and 0.05 eV below the conduction-band bottom. It takes more than one electron at once (negative U), and there the charge −1 lies 0.36 eV higher. No positive state was found to be stable in the gap.", "Counting from the valence-band top, the study from r²SCAN's energies, in the same gap, has (0/−2) at 1.14 eV. Not all of that study's levels are settled.", "At a charge of −2, it has 2 Cu at 2.24 to 2.36 Å and 3 Ag at 2.53 to 2.62 Å, and one S atom has moved 0.7 Å away from it. At a charge of 0, it has 1 S at 2.13 Å, 1 Cu at 2.27 Å and 1 Ag at 2.49 Å, and one Ag atom has moved 1.6 Å away from it.", "No run was made at a positive charge, since the search stops where PBEsol shows no level of the defect's own for more holes, so such a state isn't ruled out. That near the conduction-band bottom, and at so high a charge, (0/−2) may not lie in the gap at all, given the error of the correction for the cell's size.", "The remaining notes are on the crystal's structure and ground state.", "The crystal's relaxation began in space group Pmc2_1 with 12 atoms in the primitive cell, and ended within 0.03 Å of the higher symmetry of space group Pnma."], "on_the_method": {"known_error": "This sort of defect wasn't checked systematically, but donors' levels deeper than 0.1 eV were 0.3 eV from measured ones on average, and anion vacancies' 0.5 eV."}}, "run_times": {"this_property": ["Our DFT code, r²SCAN single point (12 atoms, 54 k-points): 10 s on 4 vCPUs (AMD EPYC).", "Our DFT code, HSE06 single point with band energies (12 atoms, 72 k-points, bands at 2 k-points): 2.3 min on 16 vCPUs (AMD EPYC).", "Our DFT code, r²SCAN single point with band energies (12 atoms, 108 k-points, bands at 4 k-points): 13 s on 4 vCPUs (AMD EPYC).", "Our DFT code, r²SCAN DFPT Γ-point phonons, permittivity and Born charges with their ground state (12 atoms, 200 k-points, further k-points of its own for the field's response): 2.1 min on 16 vCPUs (AMD EPYC).", "pydefect, finite-size charge corrections, 8 runs: 2 to 4 s each on 4 vCPUs (AMD EPYC), summing to 27 s.", "Its runs, timed or not, include those on the perfect crystal, and the semilocal search for the defect's structures."]}}